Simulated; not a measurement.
{"formula": "Pb2RhF8", "space_group": "P-1", "property": "band gap", "method": {"name": "HSE06, without phonons or spin–orbit coupling", "program": "dft", "known_error": "In our one test on a magnet of a 4d or 5d metal HSE06's gap was about 2 eV wider than the measured one, and in 44 magnetic insulators of 3d metals it missed by 0.7 eV on average."}, "notes": ["The least direct gap is taken within one spin.", "Spin–orbit coupling, which is left out, may narrow this gap.", "In our tests on 186 insulators with lead, it took 0.3 eV off the gap in the median, and up to 1.4.", "An atomic sphere holds only a third to three quarters of a 4d or 5d ion's spin.", "Coordinates of k are in the reciprocal axes of the conventional cell.", "The remaining notes are on the crystal's structure and ground state.", "The magnetic orders were compared without spin–orbit coupling, which is strong on Rh, and can change which is lowest.", "r²SCAN can choose the wrong magnetic order, or give one to a crystal that really has none."], "caution": "The crystal's structure or ground state is in some doubt; see the notes after the results.", "structure": {"cell": {"a": 4.754, "b": 6.196, "c": 6.629, "alpha": 72.45, "beta": 72.35, "gamma": 77.25}, "sites": [["Pb", "2i", 0.3481, 0.3389, 0.3465], ["Rh", "1a", 0, 0, 0], ["F", "2i", 0.1912, 0.6036, 0.5624], ["F", "2i", 0.2257, 0.7014, 0.0593], ["F", "2i", 0.2372, 0.1224, 0.1077], ["F", "2i", 0.2648, 0.0627, 0.7019]], "relaxed_in": "r²SCAN", "starting_structure": "a calculated one from the Alexandria database"}, "values": {"band_gap_eV": 1.74, "gap_type": "indirect, but nearly direct", "valence_top_at": "zone-boundary point k = (0.5, 0, 0)", "conduction_bottom_at": "zone-boundary point k = (0.5, 0, 0.5)", "least_direct_gap_eV": 1.76, "least_direct_gap_at": "zone-boundary point k = (0.5, 0, 0)", "band_gap_with_spin_orbit_eV": null, "sizes_of_the_largest_moments_within_atomic_spheres_μB": {"Rh": 0.61}}, "ground_state": {"method": "r²SCAN", "program": "dft", "energy_above_hull_meV_per_atom": 5, "band_gap_eV": 0.37, "band_gap_with_spin_orbit_eV": 0.36, "magnetic_order": "ferromagnetic", "kind_of_order_is_decided_in_this_method": false}, "notes_on_the_results": {"notes": ["Both edges belong to the minority spin.", "HSE06 with spin–orbit coupling isn't set up here for magnets. The change that the coupling makes in r²SCAN would leave a gap of 1.73 eV, but what it does to this partly filled shell there needn't hold in HSE06.", "The remaining notes are on the crystal's structure and ground state.", "The crystal's relaxation began in space group C2/m with 11 atoms in the primitive cell, and didn't keep that symmetry.", "The magnetic order is undecided, since the lowest states are too close to rank with confidence.", "The gap depends on the order: in r²SCAN and on the same k-points, another state, with opposed spins and no net moment, has a gap that is 0.07 eV wider."]}, "run_times": {"this_property": ["HSE06 single point with band energies (11 atoms, 45 k-points, bands at 7 k-points, spin-polarised): 74 s on 16 vCPUs (Intel Xeon)."]}}